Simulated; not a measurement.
{"formula": "Sc5O", "space_group": "C2/c", "property": "a calculation that gave no result", "of": {"calculation": "small strains"}, "method": {"name": "small strains, for the crystal as relaxed in r²SCAN", "program": "The DFT code for the ground state"}, "caution": "The crystal's structure or ground state is in some doubt; see the notes after the results.", "structure": {"cell": {"a": 8.593, "b": 7.701, "c": 8.46, "beta": 119.12}, "sites": [["Sc", "4e", 0, 0.0614, 0.25], ["Sc", "8f", 0.0366, 0.2875, 0.9598], ["Sc", "8f", 0.2098, 0.4331, 0.3473], ["O", "4a", 0, 0, 0]], "relaxed_in": "r²SCAN", "starting_structure": "a calculated one from the Alexandria database"}, "ground_state": {"method": "r²SCAN", "program": "dft", "energy_above_hull_meV_per_atom": 92, "magnetic_order": "ferromagnetic", "kind_of_order_is_decided_in_this_method": false}, "notes_on_the_results": {"notes": ["A strained cell's electrons did not reach self-consistency.", "The remaining notes are on the crystal's structure and ground state.", "The magnetic order is undecided, since a rougher run with opposed spins, which are slight within the atomic spheres, ended near or below parallel spins and wasn't followed up. DFT often gives a metal weak moments that the real one lacks, so this one's may not be real."]}, "run_times": {"this_calculation": ["r²SCAN relaxation in a fixed cell for the elastic constants, 8 runs (12 atoms, 10×10×10 k-mesh, spin-polarised): from 3.9 min (5 steps) to 46 min (10 steps) on 16 vCPUs (AMD EPYC), summing to 2.3 h.", "r²SCAN relaxation in a fixed cell for the elastic constants, with its SCF unconverged, 4 runs (12 atoms, 10×10×10 k-mesh, spin-polarised, 2 steps): 21 to 40 min each on 16 vCPUs (AMD EPYC), summing to 1.9 h.", "Together these used 68 vCPU-hours."]}}